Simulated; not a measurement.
{"formula": "Zn2MoO4(SeO3)", "space_group": "P2_1", "property": "a calculation that gave no result", "of": "the paramagnet's gap, local moments and mass enhancement, from its d electrons' repulsion", "method": {"name": "DFT+DMFT, starting from the crystal as relaxed in r²SCAN", "program": "Quantum ESPRESSO 7.5", "settings": {"double_counting": "following", "bands": "pbesol", "kelvin": 600, "anion_u": true}, "in_general": "Dynamical mean-field theory solves open d shells' density–density repulsion by quantum Monte Carlo, without magnetic order, spin–orbit coupling or correlations between atoms. It starts from DFT, with a fixed U lowering anions' p levels. U is from linear response (±0.5 eV), and J 70% of the atom's. Gaps are mostly within 1 eV of measurement (Fe₂O₃'s is nearly doubled), γ within about threefold. Some Mott insulators stay metallic. This calculation starts from PBEsol's bands. In our tests its gaps on r²SCAN's and PBEsol's bands differed by up to about 0.8 eV, either way. On r²SCAN's its γ was lower in 9 of 10 metals, typically by 15%, and so further below measurement in 8. On r²SCAN's bands over a third of the high-spin oxides of Mn, Fe and Co didn't settle, and so got no values. On PBEsol's, the fluoride MnF₂'s gap is 2 to 4 eV too narrow. Quantum ESPRESSO gives the bands and U. TRIQS gives the orbitals and lattice sums, and w2dynamics the Monte Carlo, which TRIQS repeats. Our own scripts run the loop, fit the self-energy, and derive gaps, masses and γ."}, "notes": ["Its times may leave out other runs that it had begun."], "structure": {"cell": {"a": 5.146, "b": 8.321, "c": 7.228, "beta": 98.66}, "sites": [["Zn", "2a", 0.0345, 0, 0.2726], ["Zn", "2a", 0.4394, 0.1767, 0.9853], ["Mo", "2a", 0.4272, 0.665, 0.4836], ["Se", "2a", 0.0391, 0.8783, 0.8854], ["O", "2a", 0.1664, 0.3426, 0.9512], ["O", "2a", 0.2043, 0.6993, 0.8799], ["O", "2a", 0.2206, 0.514, 0.5517], ["O", "2a", 0.2522, 0.846, 0.4498], ["O", "2a", 0.2594, 0.9773, 0.0489], ["O", "2a", 0.2946, 0.1869, 0.338], ["O", "2a", 0.478, 0.109, 0.7327]], "relaxed_in": "r²SCAN", "starting_structure": "a measured one from the Crystallography Open Database"}, "notes_on_the_results": {"notes": ["In PBEsol without spin, the d shell of Mo has under 0.25 states in the nearest 1.5 eV of the filled bands or of the empty ones. That is this method's cut-off, so it finds no open shell to correlate."]}, "run_times": {"this_calculation": ["Quantum ESPRESSO, PBEsol ground state with its orbital projections (22 atoms): 57 s on 16 vCPUs (AMD EPYC)."]}}